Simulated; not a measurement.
{"reaction": "GeF4 + H2S → GeF3(SH) + HF", "what": "Exchange of F in germanium tetrafluoride with H2S, in the gas", "ligands": {"SH": "sulfanyl"}, "about": "Each species is calculated as one uncharged molecule in vacuum, in its lowest form found, whatever its form in a real solid, liquid or vapour. Molecules are chosen to fill series, and some have never been made.", "series": ["Exchange of F in MF4 with H2S, in the gas", "Exchange of X in GeX4 with H2S, in the gas", "Exchange of F in GeF4 with a co-reactant, in the gas"], "method": {"program": "The DFT code, in Gaussian basis sets, with all electrons and scalar relativity (X2C).", "structures": "Shapes, conformers and spins were searched with the learned potential OrbMol-v2. The lowest few of each spin were then relaxed in PBE0-D3(BJ), which also gave the harmonic vibrations. That used x2c-TZVPPall on C and H, and the energies' basis on other atoms.", "energies": "Single points on those structures, each with a search for lower electronic states, in x2c-TZVPPall (quadruple zeta from K on) with added diffuse functions, and with no counterpoise correction. Open shells are unrestricted, and so is a singlet where that lowers it. Each species has the spin that is lowest in ωB97M-V, which is the main method. ωB97M(2) is a double hybrid.", "CCSD(T)": "On restricted Hartree–Fock orbitals, in x2c-TZVPPall, plus MP2's change on going to x2c-QZVPPall with added diffuse functions. Hf to Hg instead have cc-pwCVTZ-PP and cc-pwCVQZ-PP, with core potentials. The valence is correlated, with any shells just under it, and the rest is frozen. It isn't extrapolated to a complete basis.", "thermal_terms": "An ideal gas at 1 bar, of rigid rotors with PBE0-D3(BJ)'s unscaled harmonic vibrations. The entropy of modes under about 100 cm⁻¹ is damped by Grimme's formula. Only one conformer counts, so entropies and free energies of floppy molecules are rough. All the methods share these terms, and the spin–orbit shift.", "charges_and_bond_orders": "Intrinsic charges and spin populations come from the DFT code's own form of intrinsic atomic orbitals, and bond orders are Wiberg–Mayer indices in similar orbitals.", "spin_orbit_coupling": "Only degenerate radicals' first-order lowering is counted, from their PBE0 orbitals, or for a free atom from the DFT code's built-in PBE atom."}, "check_against_measurements": "This reaction counts as unchecked, as the check had too few cases like it. On 30 measured exchange enthalpies (nearly all the mean, per ligand, of replacing all of a centre's halides, methyls or hydrides with HF or water), ωB97M-V is off by a mean of 5 kJ/mol (11%), and passes the marks that were set beforehand.", "check_of_the_search": "Of 139 random reactions that were searched again, with 2.5 times the effort and other random starts, 0 of 263 species and 2 of 32 saddles came out over 4 kJ/mol lower. The largest fall in a barrier was 41 kJ/mol (13%). The reaction enthalpies moved by a mean of 0.1 kJ/mol (0.04%). That leaves out 1 whose repeat hadn't ended.", "products_less_reactants": {"enthalpy_at_298_K_kJ_per_mol": {"ωB97M-V": 0.9, "PBE0-D3(BJ)": -5.8, "r²SCAN-D4": 3.4, "ωB97M(2)": 2.6, "CCSD(T)": 1.2}, "agreement": "The 5 values leave its sign open, as at least one is within 4 kJ/mol of zero. They span 9 kJ/mol.", "its_parts_kJ_per_mol": {"ωB97M-V electronic energy": -4.1, "spin–orbit shift": 0.0, "PBE0-D3(BJ) zero-point energy": 2.9, "heating to 298 K": 2.0}, "PBE0-D3(BJ)_entropy_at_298_K_J_per_mol_K": 16, "ωB97M-V_Gibbs_energy_at_1_bar_kJ_per_mol": {"298 K": -4, "500 K": -7, "700 K": -10}, "D3(BJ)_dispersion's_part_of_PBE0's_value_kJ_per_mol": -3.4}, "barrier": {"path": "One step, in the reactant's spin, in which one molecule of the co-reactant binds to the centre, and passes a hydrogen to the leaving ligand's donor atom. No other mechanism was searched, and one may be faster. Any complex of the two reactants isn't calculated here. Where a Lewis acid meets a base such as NH3 or H2O, the barrier from their complex can be higher by 100 kJ/mol or more.", "search": "It's the lowest found in 16 tries with the learned potential OrbMol-v2, refined in PBE0-D3(BJ). It was followed downhill to both sides in PBE0-D3(BJ) too.", "check_against_measurements": "This kind of step is unchecked, as the check had no such case. A check on 9 measured activation energies (of β-hydride elimination from alkyls of B, Al and Ga, and of the decay of SiH4, Si2H6 and GeH4) missed its marks, as only 5 gave a saddle in PBE0. With ωB97M-V added for such saddles, 9 of the same cases give one, and ωB97M-V is off by a mean of 10 kJ/mol (6.3%), and most on Si2H6, whose saddle lies under its products. Its changes between like molecules are 83% off, and too few are clear for a verdict.", "from_the_separate_reactants_to_the_saddle_without_tunnelling": {"enthalpy_at_298_K_kJ_per_mol": {"ωB97M-V": 83.9, "PBE0-D3(BJ)": 70.2, "r²SCAN-D4": 61.5, "ωB97M(2)": 90.6, "CCSD(T)": 96.7}, "agreement": "The 5 values agree on its sign. They span 35 kJ/mol, or 42% of ωB97M-V's.", "its_parts_kJ_per_mol": {"ωB97M-V electronic energy": 86.8, "spin–orbit shift": 0.0, "PBE0-D3(BJ) zero-point energy": 1.4, "heating to 298 K": -4.3}, "PBE0-D3(BJ)_entropy_at_298_K_J_per_mol_K": -136, "ωB97M-V_Gibbs_energy_at_1_bar_kJ_per_mol": {"298 K": 124, "500 K": 153, "700 K": 181}, "D3(BJ)_dispersion's_part_of_PBE0's_value_kJ_per_mol": -7.9}, "saddle_in_PBE0-D3(BJ)": {"imaginary_wavenumber_cm⁻¹": 815, "breaking": [{"bond": "S–H", "length_Å": 1.511, "order": 0.65}, {"bond": "Ge–F", "length_Å": 1.927, "order": 0.39}], "forming": [{"bond": "F–H", "length_Å": 1.306, "order": 0.25}, {"bond": "Ge–S", "length_Å": 2.37, "order": 0.64}], "moving_hydrogen's_intrinsic_charge_e": 0.28, "centre's_intrinsic_charge_e": 1.79, "atoms_Å": "Ge 0.000 0.000 0.000; F 1.650 -0.514 -0.012; F 0.127 1.248 1.146; F -0.694 -1.479 0.476; F -1.764 0.626 -0.459; S 0.075 0.569 -2.300; H -1.286 0.749 -1.668; H -0.149 -0.712 -2.649"}}, "rates": {"method": "Transition-state theory for this one path, with no tunnelling or recrossing, for a free precursor molecule in 100 Pa of the co-reactant. It's capped where the step or its reverse would outrun the collisions of hard spheres 5 Å across. Where the two bind by over about 90 kJ/mol, most of the precursor can be held as their complex, and reacts more slowly than this. It's the forward rate alone, in the high-pressure limit, so a small molecule at a reactor's pressure can be far slower, and a surface far faster. The rates aren't checked against measurements, and an error of 10 kJ/mol changes one 8-fold at 300 °C. The methods share their entropies, whose error can be tenfold too, and isn't in the spread.", "200 °C": {"log10_of_the_rate_per_s": {"ωB97M-V": -6.5, "PBE0-D3(BJ)": -4.9, "r²SCAN-D4": -4.0, "ωB97M(2)": -7.2, "CCSD(T)": -7.9}, "spread_across_methods_in_powers_of_ten": 3.9, "in_ωB97M-V": {"set_by": "the saddle", "ΔH_kJ_per_mol": 85, "log10_of_the_prefactor_of_exp(−ΔH/RT)_per_s": 2.9}}, "300 °C": {"log10_of_the_rate_per_s": {"ωB97M-V": -4.8, "PBE0-D3(BJ)": -3.5, "r²SCAN-D4": -2.7, "ωB97M(2)": -5.4, "CCSD(T)": -5.9}, "spread_across_methods_in_powers_of_ten": 3.2, "in_ωB97M-V": {"set_by": "the saddle", "ΔH_kJ_per_mol": 86, "log10_of_the_prefactor_of_exp(−ΔH/RT)_per_s": 3.0}}, "400 °C": {"log10_of_the_rate_per_s": {"ωB97M-V": -3.6, "PBE0-D3(BJ)": -2.5, "r²SCAN-D4": -1.8, "ωB97M(2)": -4.1, "CCSD(T)": -4.6}, "spread_across_methods_in_powers_of_ten": 2.7, "in_ωB97M-V": {"set_by": "the saddle", "ΔH_kJ_per_mol": 87, "log10_of_the_prefactor_of_exp(−ΔH/RT)_per_s": 3.1}}}, "species": [{"species": "GeF4", "name": "germanium tetrafluoride", "formula": "F4Ge", "spin": "singlet", "starts_relaxed": {"by the learned potential": 16, "by DFT, until clearly higher": 3}, "in_PBE0-D3(BJ)": {"bonds_to_the_centre": [{"ligand": "F", "count": 4, "distances_Å": {"Ge–F": 1.686}, "bond_order": 0.72, "relaxed_force_constant_N_per_m": 540, "ligand's_intrinsic_charge_e": -0.51}], "angles_degrees": {"F–Ge–F": [109]}, "centre's_charge_e": {"intrinsic": 2.05, "Bader": 2.73}, "dipole_moment_D": 0.0, "highest_filled_level_eV": -12.75, "orbital_gap_eV": 10.66, "zero_point_energy_kJ_per_mol": 25.7, "entropy_at_298_K_J_per_mol_K": 303, "strongest_harmonic_infrared_bands_[cm⁻¹,km/mol]": [[265, 124], [795, 334]], "atoms_Å": "Ge 0.000 0.000 0.000; F 1.228 -0.919 -0.701; F 0.504 1.603 0.133; F -0.352 -0.608 1.533; F -1.380 -0.076 -0.965"}}, {"species": "H2S", "name": "hydrogen sulfide", "formula": "H2S", "smiles": "S", "spin": "singlet"}, {"species": "GeF3(SH)", "name": "trifluoro(sulfanyl)germane", "formula": "HF3GeS", "spin": "singlet", "starts_relaxed": {"by the learned potential": 24, "by DFT, until clearly higher": 4}, "in_PBE0-D3(BJ)": {"bonds_to_the_centre": [{"ligand": "F", "count": 3, "distances_Å": {"Ge–F": 1.7}, "bond_order": 0.69, "relaxed_force_constant_N_per_m": 499, "ligand's_intrinsic_charge_e": -0.53}, {"ligand": "SH", "count": 1, "distances_Å": {"Ge–S": 2.162}, "bond_order": 1.03, "relaxed_force_constant_N_per_m": 264, "ligand's_intrinsic_charge_e": -0.11}], "angles_degrees": {"F–Ge–F": [105, 107], "F–Ge–S": [109, 114]}, "centre's_charge_e": {"intrinsic": 1.69, "Bader": 2.39}, "dipole_moment_D": 2.64, "highest_filled_level_eV": -8.93, "orbital_gap_eV": 7.18, "zero_point_energy_kJ_per_mol": 43.7, "entropy_at_298_K_J_per_mol_K": 352, "strongest_harmonic_infrared_bands_[cm⁻¹,km/mol]": [[237, 28], [264, 51], [441, 32], [728, 86], [754, 198]], "atoms_Å": "Ge 0.000 0.000 0.000; F 1.348 0.616 -0.833; F -0.752 1.316 0.777; F 0.596 -0.964 1.271; S -1.282 -1.056 -1.384; H -2.149 -1.358 -0.401"}}, {"species": "HF", "name": "hydrogen fluoride", "formula": "HF", "smiles": "F", "spin": "singlet"}], "run_times": ["search over shapes, conformers and spins, with the learned potential OrbMol-v2, 4 runs (2 to 6 atoms): 10 to 21 s each on 4 vCPUs (AMD EPYC).", "PBE0-D3(BJ) relaxations and vibrations, in the DFT code, 4 runs (2 to 6 atoms): 4 to 263 s each on 4 vCPUs (AMD EPYC).", "single points in four functionals, with PBE0's charges and bond orders, in the DFT code, 5 runs (2 to 8 atoms): 9 to 76 s each on 4 vCPUs (AMD EPYC).", "CCSD(T) in a triple-zeta basis, and MP2 in a quadruple-zeta one, in the DFT code, 2 runs (5 to 6 atoms): 12 to 36 s each on 8 vCPUs (AMD EPYC).", "CCSD(T) in a triple-zeta basis, and MP2 in a quadruple-zeta one, in the DFT code, 2 runs (2 to 3 atoms): 3 to 7 s each on 4 vCPUs (AMD EPYC).", "search for the saddle point, with the learned potential OrbMol-v2 (8 atoms): 77 s on 4 vCPUs (AMD EPYC).", "PBE0-D3(BJ) saddle search and vibrations, in the DFT code (8 atoms): 508 s on 4 vCPUs (AMD EPYC).", "CCSD(T) in a triple-zeta basis, and MP2 in a quadruple-zeta one, in the DFT code (8 atoms): 44 s on 16 vCPUs (AMD EPYC)."]}